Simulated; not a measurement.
{"formula": "KSnO(PO4)", "space_group": "Pna2_1", "property": "point defect", "of": {"defect": "interstitial K"}, "method": {"name": "r²SCAN supercell at one k-point, searched from several starting structures in PBEsol, corrected for its size, and set against HSE06's band edges", "program": "VASP 6.6.1, with our DFT code for the band edges and the permittivity, and pydefect 0.10.1 for the correction"}, "notes": ["Charges from +1 to −1 were calculated, in a supercell of 128 atoms whose images lie 12.6 Å apart. There, at one mean-value k-point, away from Γ, VASP relaxed six defect structures with PBEsol, and then, with r²SCAN, the best at each charge that the defect held. A relaxation stops, often at its first step in the second functional, once it is predicted to gain under 4 meV more in the first or 8 meV in the second, and that gain is counted. One that runs out of steps may have up to 50 meV left. The size correction (after Kumagai and Oba) uses a static permittivity of 6.8 to 8.5 by axis.", "Only its likeliest places were calculated, so a lower one may have been missed. Only the nearest neighbours are listed, so longer bonds may be left out. HSE06 often makes so wide a gap too narrow, by a few tenths of an eV or, in the widest, by over 2 eV, so levels may lie further from one edge or both than is given, and one just inside the true gap may be missed. The edges' error also passes into the formation energies of charged states, and of those with a shallow or localised carrier.", "The remaining notes are on the crystal's structure and ground state.", "The gap in r²SCAN is typically 20 to 30% too narrow, by our tests."], "caution": "Some of these results are doubtful; see the notes after them.", "values": {"host_band_gap_eV": 5.18, "stable_charges": [1, 0], "further_charges_may_be_stable": true, "transition_levels": [{"charges": "+1/0", "above_valence_band_eV": null, "below_conduction_band_eV": null}], "formation_energy_with_fermi_level_at_valence_band_top_eV": {"+1": -2.82, "0": null}, "formation_energy_with_fermi_level_in_mid_gap_eV": -0.22, "growth_for_these_energies": {"favours_the_defect": "most", "chemical_potentials_from_elements_at_0_K_eV": {"K": -1.91}, "in_equilibrium_with": ["elemental Sn", "solid SnO₂ from the Materials Project", "solid K₄P₂O₇ (structure by analogy)"]}, "opposite_growth": {"chemical_potentials_from_elements_at_0_K_eV": {"K": -3.32}, "in_equilibrium_with": ["O₂ gas at 1000 K and 1 bar", "solid SnO₂ from the Materials Project", "solid KSn₂(PO₄)₃ from the Materials Project"], "adds_to_formation_energy_eV": 1.41}, "unpaired_electrons": {"+1": 0, "0": 1}}, "structure": {"cell": {"a": 13.192, "b": 6.553, "c": 10.789}, "sites": [["K", "4a", 0.1099, 0.1955, 0], ["K", "4a", 0.1271, 0.7757, 0.2575], ["Sn", "4a", 0.1271, 0.4978, 0.5536], ["Sn", "4a", 0.2482, 0.7548, 0.8029], ["P", "4a", 0.0009, 0.6575, 0.8035], ["P", "4a", 0.1762, 0.0012, 0.5508], ["O", "4a", 0.0133, 0.4884, 0.4151], ["O", "4a", 0.0135, 0.5212, 0.6868], ["O", "4a", 0.0923, 0.206, 0.2823], ["O", "4a", 0.0924, 0.7971, 0.8254], ["O", "4a", 0.1059, 0.8164, 0.529], ["O", "4a", 0.1073, 0.1859, 0.5739], ["O", "4a", 0.2282, 0.4847, 0.4168], ["O", "4a", 0.2357, 0.5352, 0.6781], ["O", "4a", 0.245, 0.0276, 0.4364], ["O", "4a", 0.2495, 0.9685, 0.6598]], "relaxed_in": "r²SCAN", "starting_structure": "a calculated one from the Materials Project"}, "ground_state": {"method": "r²SCAN", "program": "our DFT code", "energy_above_hull_meV_per_atom": 0, "magnetic_order": "none"}, "notes_on_the_results": {"notes": ["Aligned by the mean electrostatic potential, HSE06's valence-band top lies 0.84 eV below r²SCAN's, and its conduction-band bottom 0.28 eV above r²SCAN's, whose gap is 4.07 eV with the supercell's settings. These values leave out spin–orbit coupling, which hardly changes the ground state's gap. Unless it is said below, a deep level stays put while those edges move, so its depth changes by that edge's shift.", "It isn't known whether the defect can turn negative.", "At a charge of +1, it has 8 O at 2.64 to 2.98 Å and 1 K at 3.05 Å, and one K atom has moved 1.4 Å away from it. At a charge of 0 the defect has the localised electron. 45% of its orbital is on one Sn, with 38% in all on five O nearby. The Sn's 6 bonds to O, of 1.99 to 2.11 Å, lengthen by between 0.06 and 0.27 Å.", "From its element at 0 K, whatever else that would form, it costs 1.91 eV less.", "The following capture's numbers are only for information, and aren't settled, since the energy of one of its two charges isn't. At a charge of 0 the defect can capture a hole from the valence-band top, which frees 4.28 eV. The atoms then move, by 3.7 amu^½ Å in mass-weighted distance, and give 1.70 eV to phonons, so the emission peaks at 2.57 eV. Of that relaxation, 0.36 eV is the correction for the cell's size, mostly for the ions' polarisation beyond it. The motion and its forces are only those within the cell. By the forces that set off that motion, the phonons' mean energy is 71 meV, and so the Huang–Rhys factor is 24. That makes the band 0.82 eV wide at half its height in the cold, and 0.87 eV at 300 K. The two states' parabolas cross 0.97 eV up, which is the classical barrier to capture without light. Any error in HSE06's gap passes into these energies.", "At a charge of 0 the electron is loosely trapped. In our tests such ones came out up to 1.1 eV deeper than in HSE06, so that charge's energy and levels aren't settled.", "These numbers aren't settled, and are only for information. With the Fermi level at the valence-band top, the formation energy came out at 1.46 eV at a charge of 0. A localised carrier's energy is from an orbital of the distorted cell without it, and moves with its band edge from r²SCAN to HSE06. Counted from the valence-band top, the runs put the level (+1/0) at 4.28 eV.", "O₂ is taken as no richer than at 1000 K and 1 bar, and all else is at 0 K. With the Fermi level less than 2.82 eV above the valence-band top its energy is below zero, so it would form until it had pushed the Fermi level back."], "on_the_method": {"known_error": "This sort of defect wasn't checked systematically, but donors' levels deeper than 0.1 eV were 0.4 eV from measured ones on average, and anion vacancies' 0.6 eV; formation energies were 0.5 eV off for Schottky and Frenkel pairs, nearly all in halides, and a like calculation of neutral oxygen vacancies was 0.8 eV off."}}, "run_times": {"this_property": ["Our DFT code, r²SCAN single point (64 atoms, 12 k-points): 13 s on 16 vCPUs (Intel Xeon).", "Our DFT code, HSE06 single point (64 atoms, 8 k-points): 2.7 min on 32 vCPUs (Intel Xeon).", "Our DFT code, r²SCAN single point with band energies (64 atoms, 45 k-points, bands at 4 k-points): 51 s on 16 vCPUs (Intel Xeon).", "Our DFT code, r²SCAN DFPT Γ-point phonons, permittivity and Born charges with their ground state (64 atoms, 12 k-points, further k-points of its own for the field's response): 6.8 min on 16 vCPUs (AMD EPYC).", "pydefect, finite-size charge corrections, 14 runs: 2 to 5 s each on 4 vCPUs, summing to 47 s.", "Its runs, timed or not, include those on the perfect crystal, and any on an element, but not those behind its hull of competing phases."]}}